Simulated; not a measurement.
{"material": "ZrO2 with Ti on 6.25% of the cation sites, as a (001) film at -3% biaxial strain", "series": ["Fluorite oxides with 2 Ti on cation sites, in a cell of 32 formula units, as a (001) film at -3% strain: the host changes", "ZrO2 with 2 X on cation sites, in a cell of 32 formula units, as a (001) film at -3% strain: the element X changes", "ZrO2 with 2 Ti on cation sites, in a cell of 32 formula units, as a (001) film: the strain changes"], "method": "Plane-wave PAW DFT in our DFT code, with static nuclei, in a neutral periodic cell of 32 formula units, Zr30Ti2O64. Structures were searched with the learned potential PET-MAD, which also proposed the steps, and relaxed on r²SCAN+rVV10's forces at the k-point (¼, ¼, ¼). Values in r²SCAN, PBEsol and LDA are each relaxed again in that functional, on its own lattice, and HSE06's are single points on the r²SCAN+rVV10 structures. Energies, gaps and charges are taken on four k-points that include Γ, after a search for lower electronic states, which also tries spin in the main method, and in the others if the gap is narrow. A gap is between the last filled and the first empty level there, a defect's included. The smooth cutoff is centred at 570 eV, or 510 eV in HSE06. The film is a bulk cell with no surfaces, whose plane is held at this strain from the same composition's stress-free polar phase (positive is tensile). It can stretch and shear out of that plane. The polar phase's long axis is a, its polar and spacer layers alternate along b, and its polar axis is c. Space groups are those of the pure oxides. The starting state was tested for a plateau by relaxing its atoms further, towards 0.001 eV/Å, and then its cell if they moved, and any fall of over 0.5 meV per formula unit was kept. The reversed states and any minimum on a route weren't tested so. The cations are in one fixed quasi-random arrangement. Coordinations are Hoppe's effective ones, with their weighted bond lengths. The dopants' and vacancies' sites aren't searched again in the reversed state, so it can differ in energy. Uniform reversal is a climbing elastic band on which the rows of anions along c are held in step, as is the ions' net shift along a and b. The atoms are otherwise free. A barrier is its top over the starting state. That top wasn't tested for a second unstable direction, so a lower way may lie beside it. The polarisation is half the charge that a reversal moves along c, by Berry phases. Those phases, and the images' and the reversed state's energies, are at (¼, ¼, ¼). The steepest slope is the field along c at which the band's own path would run downhill throughout. Nothing is relaxed in a field, so it only estimates the intrinsic coercive field. Real films switch by nuclei and moving walls, at lower fields. The free path holds no atoms, and its barrier depends on the cell's size. It was searched with PET-MAD, on which its way between the saddles rests. The other methods have only the saddle that is highest in the main one.", "known_errors": ["The checks against measurements give mean differences, for r²SCAN+rVV10 unless another method is named. Our marks were set beforehand. A value's is in brackets, and changes between compositions or stresses have to be within 50% of their size, with 80% going the right way.", "The polarisation by the tetragonal route, against spontaneous ones inferred from Y-doped HfO2 films: 12% off on 3 values (mark 20%). This met our marks.", "That polarisation, against √3 times the remanent one of (111) HfO2 films with Ce, Y or Zr: 2.1 times as large on 5 values (mark 20%); the changes are 46% off; 2 of 2 go the right way. This missed our marks. A remanent value counts only the part of a film that is polar and switches.", "The steepest slope of a uniform reversal's energy against its polarisation, on the route where it's least, against the coercive fields along c of (111) HfO2 films with Ce, Y or Zr: 7.7 times as large on 5 values (mark 50%). This missed our marks. Films switch by nuclei and moving walls.", "Barriers have no measured values. Other dopants weren't checked, nor the effects of vacancies or strain.", "VASP's r²SCAN+rVV10 differs by 4% on 22 barriers (of 74 meV per formula unit on average).", "In undoped crystals, on 24 barriers (of 106 meV per formula unit on average), the differences from the RPA are 5% for r²SCAN+rVV10, 7% for r²SCAN, 5% for PBEsol, 9% for LDA and 12% for HSE06.", "The free path is searched twice, the second time harder, and the lower sound one is kept. ", "Our DFT code warns that the Berry phases' mesh is coarse, but 2×2×4 k-points changed 15 polarisations by 0.3% at most.", "Another quasi-random arrangement of the dopants changed 48 uniform barriers by 11% on average, and 37 meV per formula unit at most."], "doubts": ["Some of these results are doubtful; see the notes after them."], "starting_state": {"r²SCAN+rVV10": {"a_b_c_A": [5.106, 4.889, 5.169], "angles_deg": [90.2, 90.0, 90.0], "volume_per_cation_site_A3": 32.26, "by_element": {"Ti": {"coordination": 6.3, "bond_A": 2.014, "bader_charge_e": 2.35}, "Zr": {"coordination": 6.8, "bond_A": 2.121, "bader_charge_e": 2.68}, "O": {"coordination": 3.4, "bond_A": 2.109, "bader_charge_e": -1.33}}, "mean_anion_shifts_from_fluorite_A": {"tetragonal_along_a": 0.344, "polar_along_c": 0.317, "antipolar_along_c": 0.316}, "mean_stress_in_the_plane_GPa": -14.6}, "gap_eV": {"r²SCAN+rVV10": 3.46, "HSE06": 4.74}}, "uniform_reversal": {"by the tetragonal structure": {"motion": "The threefold oxygens go back through their fluorite sites, and the same layers end polar.", "barrier_meV_per_formula_unit": {"r²SCAN+rVV10": 54.8, "r²SCAN": 53.6, "PBEsol": 50.1, "LDA": 44.0, "HSE06": 49.2}, "polarisation_uC_per_cm2": {"r²SCAN+rVV10": 65.5, "r²SCAN": 63.7, "PBEsol": 65.8, "LDA": 66.4}, "steepest_slope_as_a_field_there_and_back_MV_per_cm": {"r²SCAN+rVV10": [12.7, 12.9], "r²SCAN": [12.1, 12.2], "PBEsol": [12.6, 12.7], "LDA": [11.6, 11.6]}, "reversed_state's_energy_meV_per_formula_unit": {"r²SCAN+rVV10": 2.6, "r²SCAN": 2.7, "PBEsol": 2.5, "LDA": 2.6}, "r²SCAN+rVV10": {"band": "It began as a straight one by the undistorted tetragonal structure, since a band by way of the relaxed tetragonal minimum was higher.", "anions'_mean_travel_against_the_cations_A": 0.635, "effective_charge_of_an_anion_over_that_travel_e": -2.08, "images": {"charge_switched_uC_per_cm2": [0.0, 8.2, 16.1, 24.1, 32.2, 47.3, 66.6, 84.5, 98.9, 107.0, 114.9, 122.8, 131.0], "energy_meV_per_formula_unit": [0.0, 8.6, 27.8, 45.5, 51.8, 38.1, 26.7, 41.4, 55.0, 48.5, 30.6, 11.3, 2.6], "largest_force_left_eV_per_A": 0.05}}, "top": {"r²SCAN+rVV10": {"a_b_c_A": [5.106, 4.889, 5.169], "angles_deg": [89.7, 90.0, 90.0], "volume_per_cation_site_A3": 32.26, "by_element": {"Ti": {"coordination": 5.9, "bond_A": 1.994, "bader_charge_e": 2.36}, "Zr": {"coordination": 6.6, "bond_A": 2.117, "bader_charge_e": 2.69}, "O": {"coordination": 3.3, "bond_A": 2.107, "bader_charge_e": -1.33}}, "mean_anion_shifts_from_fluorite_A": {"tetragonal_along_a": 0.284, "polar_along_c": -0.15, "antipolar_along_c": -0.11}, "mean_stress_in_the_plane_GPa": -15.8}, "gap_eV": {"r²SCAN+rVV10": 3.44, "HSE06": 4.72}}}, "with the layers changing roles": {"motion": "The spacer layers turn polar as the polar ones turn into spacers. Halfway is the Pbcn structure, or the tetragonal one where the antipolar shift vanishes.", "barrier_meV_per_formula_unit": {"r²SCAN+rVV10": 51.2, "r²SCAN": 49.8, "PBEsol": 46.9, "LDA": 40.9, "HSE06": 45.4}, "polarisation_uC_per_cm2": {"r²SCAN+rVV10": 65.4, "r²SCAN": 63.6, "PBEsol": 65.7, "LDA": 66.3}, "steepest_slope_as_a_field_there_and_back_MV_per_cm": {"r²SCAN+rVV10": [12.7, 12.7], "r²SCAN": [12.2, 12.2], "PBEsol": [12.4, 12.3], "LDA": [11.5, 11.5]}, "reversed_state's_energy_meV_per_formula_unit": {"r²SCAN+rVV10": 0.0, "r²SCAN": 0.0, "PBEsol": 0.0, "LDA": 0.0}, "antipolar_shift_near_halfway_A": {"r²SCAN+rVV10": 0.01, "r²SCAN": 0.01, "PBEsol": 0.01, "LDA": 0.01}, "r²SCAN+rVV10": {"anions'_mean_travel_against_the_cations_A": 0.633, "effective_charge_of_an_anion_over_that_travel_e": -2.08, "images": {"charge_switched_uC_per_cm2": [0.0, 10.6, 20.5, 32.2, 43.2, 54.2, 65.5, 76.2, 87.8, 98.6, 110.4, 120.3, 130.8], "energy_meV_per_formula_unit": [0.0, 13.6, 38.0, 51.3, 42.9, 29.8, 25.2, 29.4, 43.0, 51.3, 37.8, 13.3, 0.0], "largest_force_left_eV_per_A": 0.03}}, "top": {"r²SCAN+rVV10": {"a_b_c_A": [5.106, 4.889, 5.169], "angles_deg": [90.4, 90.0, 90.0], "volume_per_cation_site_A3": 32.26, "by_element": {"Ti": {"coordination": 5.8, "bond_A": 1.986, "bader_charge_e": 2.36}, "Zr": {"coordination": 6.6, "bond_A": 2.117, "bader_charge_e": 2.69}, "O": {"coordination": 3.3, "bond_A": 2.106, "bader_charge_e": -1.33}}, "mean_anion_shifts_from_fluorite_A": {"tetragonal_along_a": 0.285, "polar_along_c": -0.149, "antipolar_along_c": 0.112}, "mean_stress_in_the_plane_GPa": -15.9}, "gap_eV": {"r²SCAN+rVV10": 3.48, "HSE06": 4.76}}}, "across the cation planes": {"motion": "The threefold oxygens go on through a plane of cations, by the Pbcm structure. That moves charge the opposite way to the other two routes.", "barrier_meV_per_formula_unit": {"r²SCAN+rVV10": 80.9, "r²SCAN": 91.7, "PBEsol": 82.5, "LDA": 81.9, "HSE06": 105.9}, "polarisation_uC_per_cm2": {"r²SCAN+rVV10": 63.0, "r²SCAN": 63.9, "PBEsol": 63.3, "LDA": 64.8}, "steepest_slope_as_a_field_there_and_back_MV_per_cm": {"r²SCAN+rVV10": [12.7, 12.8], "r²SCAN": [13.4, 13.2], "PBEsol": [13.6, 13.5], "LDA": [14.6, 15.0]}, "reversed_state's_energy_meV_per_formula_unit": {"r²SCAN+rVV10": 0.2, "r²SCAN": 0.1, "PBEsol": 0.2, "LDA": 0.2}, "r²SCAN+rVV10": {"anions'_mean_travel_against_the_cations_A": 0.659, "effective_charge_of_an_anion_over_that_travel_e": -1.92, "images": {"charge_switched_uC_per_cm2": [0.0, 8.3, 17.5, 27.5, 37.9, 48.5, 49.7, 57.3, 61.1, 65.2, 68.8, 76.8, 77.7, 88.3, 98.5, 108.2, 117.5, 125.9], "energy_meV_per_formula_unit": [0.0, 7.0, 26.8, 52.0, 73.2, 81.3, 81.3, 77.5, 73.0, 71.6, 76.5, 80.4, 80.4, 72.5, 51.7, 26.8, 7.1, 0.2], "largest_force_left_eV_per_A": 0.08}}, "top": {"r²SCAN+rVV10": {"a_b_c_A": [5.106, 4.889, 5.156], "volume_per_cation_site_A3": 32.18, "by_element": {"Ti": {"coordination": 5.6, "bond_A": 1.972, "bader_charge_e": 2.33}, "Zr": {"coordination": 6.3, "bond_A": 2.116, "bader_charge_e": 2.67}, "O": {"coordination": 3.1, "bond_A": 2.094, "bader_charge_e": -1.32}}, "mean_anion_shifts_from_fluorite_A": {"tetragonal_along_a": 0.388, "polar_along_c": 0.578, "antipolar_along_c": 0.586}, "mean_stress_in_the_plane_GPa": -9.1}, "gap_eV": {"r²SCAN+rVV10": 3.53, "HSE06": 4.79}}}}, "easiest_uniform_route": {"r²SCAN+rVV10": "with the layers changing roles", "r²SCAN": "with the layers changing roles", "PBEsol": "with the layers changing roles", "LDA": "with the layers changing roles", "HSE06": "with the layers changing roles"}, "lowest_free_path_found": {"search": "PET-MAD relaxed 14 paths, towards 3 reversed states. The one that was kept, by its r²SCAN+rVV10 top, began as the route across the cation planes, taken by single rows of oxygen. It has 5 high summits in PET-MAD, of which r²SCAN+rVV10 refined 1.", "barrier_meV_per_formula_unit": {"r²SCAN+rVV10": 22.1, "r²SCAN": 23.5, "PBEsol": 21.9, "LDA": 23.7, "HSE06": 27.0}, "PET-MAD": {"deepest_well_on_the_way_under_both_polar_states_meV_per_formula_unit": 47}, "r²SCAN+rVV10": {"barrier_eV_per_cell": 0.71, "barrier_over_the_lowest_uniform_one": 0.43, "rows_of_oxygen_at_the_top": {"under a fifth of the way": 0, "on their way": 1, "over four fifths of the way": 7}}, "top": {"r²SCAN+rVV10": {"a_b_c_A": [5.106, 4.889, 5.174], "angles_deg": [90.9, 89.9, 90.0], "volume_per_cation_site_A3": 32.29, "by_element": {"Ti": {"coordination": 6.2, "bond_A": 2.01, "bader_charge_e": 2.35}, "Zr": {"coordination": 6.6, "bond_A": 2.117, "bader_charge_e": 2.68}, "O": {"coordination": 3.3, "bond_A": 2.104, "bader_charge_e": -1.33}}, "mean_anion_shifts_from_fluorite_A": {"tetragonal_along_a": 0.314, "polar_along_c": 0.904, "antipolar_along_c": 0.9}, "mean_stress_in_the_plane_GPa": -13.5}, "gap_eV": {"r²SCAN+rVV10": 3.47, "HSE06": 4.74}}}, "changes": {"from": "ZrO2 with Ti on 6.25% of the cation sites, as a (001) film at 0% biaxial strain", "the barrier to uniform reversal by the tetragonal structure, in meV per formula unit": {"r²SCAN+rVV10": 13.6, "r²SCAN": 14.6, "PBEsol": 8.6, "LDA": 3.0, "HSE06": 11.1, "methods_agree_on_the_sign": "yes"}, "the barrier to uniform reversal with the layers changing roles, in meV per formula unit": {"r²SCAN+rVV10": 14.4, "r²SCAN": 17.6, "PBEsol": 9.1, "LDA": 1.5, "HSE06": 12.5, "methods_agree_on_the_sign": "too close to tell"}, "the barrier to uniform reversal across the cation planes, in meV per formula unit": {"r²SCAN+rVV10": -39.8, "r²SCAN": -44.5, "PBEsol": -42.3, "LDA": -37.7, "HSE06": -49.7, "methods_agree_on_the_sign": "yes"}, "the barrier on the lowest free path found, in meV per formula unit": {"r²SCAN+rVV10": -6.1, "r²SCAN": -1.9, "PBEsol": -7.5, "LDA": -6.8, "HSE06": 4.0, "methods_agree_on_the_sign": "no", "note": "The two paths lead to different reversed states, by different routes, which the methods can rank differently."}, "the polarisation that reverses by the tetragonal structure, in μC/cm²": {"r²SCAN+rVV10": 12.9, "r²SCAN": 14.7, "PBEsol": 12.1, "LDA": 9.6, "methods_agree_on_the_sign": "yes"}, "the polarisation that reverses across the cation planes, in μC/cm²": {"r²SCAN+rVV10": -5.5, "r²SCAN": -7.5, "PBEsol": -4.6, "LDA": -1.9, "methods_agree_on_the_sign": "yes"}}, "r²SCAN+rVV10_structure_at_the_top_with_the_layers_changing_roles": {"cell_A": [[10.213, 0.0, 0.0], [0.0, 9.778, 0.0], [-0.006, -0.064, 10.338]], "fractional_positions": {"Ti": "0.0141 0.9964 0.0335; 0.2376 0.4955 0.2866", "Zr": "0.0070 0.9958 0.5296; 0.9947 0.2508 0.2767; 0.9914 0.2534 0.7813; 0.0119 0.4936 0.0321; 0.0064 0.4971 0.5289; 0.9942 0.7511 0.2772; 0.9910 0.7608 0.7857; 0.2416 0.9946 0.2795; 0.2398 0.9961 0.7815; 0.2587 0.2591 0.0348; 0.2568 0.2526 0.5284; 0.2408 0.4960 0.7791; 0.2562 0.7527 0.0305; 0.2574 0.7520 0.5286; 0.5072 0.9966 0.0307; 0.5059 0.9963 0.5269; 0.4924 0.2574 0.2815; 0.4899 0.2548 0.7797; 0.5076 0.4987 0.0290; 0.5077 0.4941 0.5301; 0.4940 0.7503 0.2771; 0.4916 0.7559 0.7796; 0.7435 0.9930 0.2801; 0.7413 0.9990 0.7788; 0.7557 0.2535 0.0271; 0.7584 0.2520 0.5290; 0.7443 0.4948 0.2781; 0.7430 0.4977 0.7794; 0.7590 0.7583 0.0305; 0.7586 0.7533 0.5306", "O": "0.1626 0.1054 0.1267; 0.0933 0.1115 0.3828; 0.1588 0.1095 0.6327; 0.0765 0.1027 0.8865; 0.1096 0.3629 0.1525; 0.1479 0.3667 0.3957; 0.1060 0.3630 0.6498; 0.1416 0.3630 0.9018; 0.1677 0.6075 0.1416; 0.0896 0.6032 0.3757; 0.1632 0.6056 0.6268; 0.0890 0.6117 0.8846; 0.1035 0.8674 0.1469; 0.1420 0.8620 0.3995; 0.1072 0.8622 0.6507; 0.1417 0.8653 0.9034; 0.4133 0.1492 0.1282; 0.3437 0.1334 0.3834; 0.4096 0.1405 0.6306; 0.3318 0.1444 0.8799; 0.3527 0.3992 0.1589; 0.3909 0.3826 0.4028; 0.3567 0.3855 0.6506; 0.3907 0.3867 0.9025; 0.4177 0.6518 0.1215; 0.3332 0.6291 0.3737; 0.4111 0.6405 0.6307; 0.3377 0.6407 0.8811; 0.3570 0.8905 0.1500; 0.3918 0.8766 0.4010; 0.3557 0.8860 0.6502; 0.3911 0.8874 0.9007; 0.6650 0.1085 0.1298; 0.5912 0.1101 0.3794; 0.6592 0.1086 0.6285; 0.5840 0.1100 0.8807; 0.6065 0.3658 0.1511; 0.6440 0.3647 0.4013; 0.6074 0.3637 0.6520; 0.6413 0.3668 0.9018; 0.6634 0.6109 0.1315; 0.5878 0.6074 0.3797; 0.6622 0.6081 0.6286; 0.5882 0.6103 0.8786; 0.6081 0.8659 0.1524; 0.6431 0.8634 0.4013; 0.6065 0.8645 0.6504; 0.6425 0.8670 0.9020; 0.9192 0.1310 0.1211; 0.8440 0.1356 0.3826; 0.9095 0.1380 0.6331; 0.8283 0.1544 0.8704; 0.8594 0.3781 0.1519; 0.8950 0.3810 0.3993; 0.8571 0.3852 0.6497; 0.8926 0.3936 0.9009; 0.9108 0.6361 0.1303; 0.8415 0.6365 0.3832; 0.9136 0.6414 0.6330; 0.8359 0.6519 0.8759; 0.8605 0.8837 0.1524; 0.8935 0.8820 0.4007; 0.8577 0.8854 0.6529; 0.8963 0.9002 0.9090"}}, "notes_on_the_results": {"doubts": ["In PET-MAD the free path passes through a structure 47 meV per formula unit below both polar states. The barrier that is given counts from the start, and the climb out of that structure is larger."]}, "run_times": ["tighter r²SCAN+rVV10 relaxations of the phases in our DFT code, 6 runs (96 atoms): 93 to 280 s each on 8 vCPUs (Intel Xeon).", "one route's r²SCAN+rVV10 relaxations and elastic bands in our DFT code, with starts and steps from PET-MAD, 4 runs (96 atoms): 513 to 1,328 s each on 8 vCPUs (Intel Xeon).", "a search for paths with PET-MAD, and its r²SCAN+rVV10 saddles in our DFT code, 2 runs (96 atoms): 788 to 1,426 s each on 16 vCPUs (AMD EPYC).", "r²SCAN+rVV10 single points in our DFT code, with a search for lower electronic states and Bader charges (96 atoms): 2,060 s on 8 vCPUs (Intel Xeon).", "the phases, bands and saddle relaxed again in r²SCAN, in our DFT code, with steps from PET-MAD (96 atoms): 1,772 s on 8 vCPUs (Intel Xeon).", "tighter r²SCAN relaxations of the phases in our DFT code (96 atoms): 626 s on 8 vCPUs (Intel Xeon).", "r²SCAN single points in our DFT code, with a search for lower electronic states (96 atoms): 940 s on 8 vCPUs (AMD EPYC).", "the phases, bands and saddle relaxed again in PBEsol, in our DFT code, with steps from PET-MAD (96 atoms): 2,002 s on 8 vCPUs (Intel Xeon).", "tighter PBEsol relaxations of the phases in our DFT code (96 atoms): 161 s on 8 vCPUs (Intel Xeon).", "PBEsol single points in our DFT code, with a search for lower electronic states (96 atoms): 274 s on 8 vCPUs (Intel Xeon).", "the phases, bands and saddle relaxed again in LDA, in our DFT code, with steps from PET-MAD (96 atoms): 1,452 s on 8 vCPUs (Intel Xeon).", "tighter LDA relaxations of the phases in our DFT code (96 atoms): 261 s on 8 vCPUs (Intel Xeon).", "LDA single points in our DFT code, with a search for lower electronic states (96 atoms): 391 s on 8 vCPUs (Intel Xeon).", "HSE06 single points in our DFT code, with a search for lower electronic states (96 atoms): 1,894 s on 16 vCPUs (AMD EPYC).", "r²SCAN+rVV10 single points in our DFT code, with a search for lower electronic states and Berry phases (96 atoms): 4,149 s on 8 vCPUs (Intel Xeon).", "r²SCAN single points in our DFT code, with a search for lower electronic states and Berry phases (96 atoms): 2,236 s on 8 vCPUs (Intel Xeon).", "PBEsol single points in our DFT code, with a search for lower electronic states and Berry phases (96 atoms): 507 s on 8 vCPUs (AMD EPYC).", "LDA single points in our DFT code, with a search for lower electronic states and Berry phases (96 atoms): 644 s on 8 vCPUs (Intel Xeon)."]}